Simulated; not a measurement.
{"property": "adsorption energy", "adsorbate": "aniline", "adsorbate_name": "aniline", "adsorbate_formula": "C6H7N", "surface": "bare wurtzite ZnO(10-10)", "series": ["Adsorption of aniline on the bare nonpolar faces of hexagonal semiconductors, changing the compound", "Adsorption of aniline on bare oxides, changing the oxide", "Adsorption of aniline on wurtzite ZnO(10-10), changing how the surface is ended"], "definition": "The energy of the slab with one adsorbate, less those of the relaxed clean slab and the free adsorbate, so that a negative one means binding. It has no zero-point, thermal or spin–orbit term.", "method": "Plane-wave PAW DFT, with a dipole correction and Gaussian smearing of 0.01 eV, extrapolated to none. r²SCAN+rVV10 relaxed the slabs at a cutoff of 570 eV with the Γ point. rev-vdW-DF2, RPBE-D3, HSE06-D3 and ωB97M-V are self-consistent single points on those structures, at 510 eV (570 for ωB97M-V). D3 is the dftd3 library's, with zero damping for RPBE and Becke–Johnson damping for HSE06. The free adsorbate is in a box, at Γ, relaxed from a conformer that the learned potential OrbMol chose. The DFT code's cutoffs are the middle of a smooth edge, and its single points have its search for lower electronic states. The slab's runs have no spin, and that with the adsorbate was tested for a magnetic state.", "slab": "The slab was cut from the bulk crystal, with 4 bilayers, of which the lowest 2 are held. Its back is bare and relaxed. Its cell has 64 Zn and 64 O, and one adsorbate on one side, which is 0.75 per nm².", "search": "The learned potential PET-MAD with D3 and another learned potential proposed poses from 240 starts and 64 further moves. DFT took a few steps in 10 trials, and went on to relax 3. The search was for the whole molecule, and didn't look for its reactions, whose products may lie much lower. Starts were put in contact, so a barrier may lie between the gas and a structure here.", "known_errors": "Against 25 measured energies of small molecules on bare MgO, TiO₂ and ZnO, r²SCAN+rVV10 passed our check. It missed them by 0.12 eV on average (20% of their mean), always binding too strongly, and changes between like cases by 0.08 eV (23%). The other methods' errors in the energies were 9% in rev-vdW-DF2, 17% in RPBE-D3, 24% in HSE06-D3 and 19% in ωB97M-V. In 76 adsorptions of molecules on silicon and, less often, its oxide and nitride, mostly weak ones, the mean differences from our values corrected to CCSD(T) were 8% (0.05 eV) for r²SCAN+rVV10, 10% for rev-vdW-DF2, 12% for ωB97M-V, 15% for RPBE-D3 and 17% for HSE06-D3. In 70 random cases, two searches that were at least as thorough as this one differed by over 0.05 eV in five (by up to 1.2 eV, or about 50%), and in a sixth only one of them found a minimum with the molecule whole. So a lower structure is missed in a few per cent or more. In 25 cases, 1.3 to 2 times the area moved the energy by 0.02 eV on average (1%), and 0.19 at most. In 27 cases on nine crystalline faces, a slab half as thick again moved it by 0.01 eV on average (1%) and 0.08 at most, but on rutile TiO₂(110) the thickness moved it by up to 0.3 eV (12%).", "adsorption_energy_eV": {"r²SCAN+rVV10": -1.91, "rev-vdW-DF2": -1.66, "RPBE-D3": -1.78, "HSE06-D3": -1.87, "ωB97M-V": -1.92}, "agreement": "The 5 functionals agree on the sign. They span 0.26 eV, or 14% of r²SCAN+rVV10's value.", "log10_of_the_desorption_rate_per_s": {"about": "Only an estimate, which takes the binding energy for the barrier. Its prefactor of 1e16 per second is assumed, and could be off by two or three powers of ten. Each 0.1 eV of error in the energy is about another, and r²SCAN+rVV10 mostly binds too strongly, so the true rate is probably higher, and may lie outside the range. A reaction may come first.", "150 °C": {"r²SCAN+rVV10": -7, "range_over_the_functionals": [-7, -4]}, "300 °C": {"r²SCAN+rVV10": -1, "range_over_the_functionals": [-1, 1]}}, "in_r²SCAN+rVV10": {"geometry": {"about": "A bond here is a distance within 0.4 Å of the sum of two covalent radii, or 0.3 Å with H.", "binding": "Its N is bonded to 1 Zn of the surface. It donates 1 hydrogen bond.", "bonds_to_the_surface": {"adsorbate N (which had bonds to 1 C and 2 H) to surface Zn (which had bonds to 3 O)": {"ang": [2.12], "bond_index_ICOBI": [0.19]}}, "hydrogen_bonds_ang": [{"adsorbate N–H···O": 1.98}], "height_of_its_lowest_N_over_the_outermost_O_ang": 1.77, "its_most_changed_bonds_free_and_adsorbed_ang": {"C–N": [[1.39, 1.424]], "N–H": [[1.007, 1.03], [1.007, 1.013]], "C–C": [[1.386, 1.401], [1.399, 1.393], [1.399, 1.401], [1.386, 1.388]]}, "angles_free_and_adsorbed_deg": {"at its bonded N": [[112.3, 115.4, 115.4], [110.3, 112.4, 115.3]]}, "largest_move_in_the_slab_but_for_H_ang": {"Zn": 0.27}, "shortest_distance_to_its_periodic_images_ang": 6.38}, "parts_of_the_energy_eV": {"straining_the_slab": 0.29, "straining_the_adsorbate": 0.06, "between_its_periodic_images_without_the_slab": 0.0, "joining_the_two_in_those_shapes": -2.26}, "rVV10's_term_within_the_whole_eV": -0.45, "bader_charges_e": {"net_on_the_adsorbate's_atoms": 0.15, "at_its_closest_bonds_before_and_after": {"adsorbate N (which had bonds to 1 C and 2 H)": [-1.15, -1.18], "surface Zn (which had bonds to 3 O)": [1.25, 1.26]}}, "dipole_of_the_free_adsorbate_debye": 1.7, "shift_of_the_vacuum_level_on_adsorption_eV": -0.89, "other_relaxed_structures": [{"binding": "Its N is bonded to 1 Zn of the surface. It donates 1 hydrogen bond.", "closest_bonds": ["adsorbate N (which had bonds to 1 C and 2 H) to surface Zn (which had bonds to 3 O), 2.10 Å"], "energy_from_the_same_zero_eV": -1.8}, {"binding": "Its C is near enough to the surface's Zn for a long or partial bond. It donates 2 hydrogen bonds.", "closest_bonds": ["adsorbate C (which had bonds to 2 C and 1 H) to surface Zn (which had bonds to 3 O), 2.38 Å"], "energy_from_the_same_zero_eV": -1.52}], "structure": {"about": "In Å, from the slab's nearest atom, with z along the outward normal.", "cell_ang": [[12.903, 0.0, 0.0], [0.0, 10.392, 0.0], [0.0, 0.0, 30.0]], "adsorbate": ["N 0.30 2.32 1.72", "C 1.54 2.82 2.20", "C 2.73 2.13 1.93", "C 3.95 2.68 2.32", "C 4.00 3.91 2.96", "C 2.82 4.59 3.21", "C 1.59 4.06 2.84", "H -0.47 2.51 2.35", "H 0.30 1.33 1.44", "H 2.71 1.14 1.46", "H 4.86 2.11 2.12", "H 4.96 4.35 3.23", "H 2.85 5.56 3.70", "H 0.68 4.62 3.00"], "nearest_atoms_of_the_slab": ["O 0.00 0.00 0.00", "O 3.18 -0.09 -0.11", "Zn -0.02 3.27 -0.15", "Zn 3.17 3.29 -0.19", "Zn 1.59 0.59 -0.96", "O 1.59 2.55 -1.04", "Zn -1.63 0.59 -0.88", "O 4.78 2.54 -1.01", "O -0.04 5.14 -0.04", "Zn 4.80 0.57 -0.90", "Zn 6.40 3.35 -0.43", "O -1.63 2.54 -1.01", "O 3.18 5.16 -0.09", "O 6.41 -0.02 -0.04", "Zn 3.19 -1.90 -0.46", "Zn -0.02 -1.81 -0.41", "O 6.42 5.15 -0.04"]}}, "orbital_levels_from_the_vacuum_eV": {"about": "A thin slab's edges differ from a thick crystal's, and may be those of either face. An empty level within 1.2 eV of the vacuum is left out.", "r²SCAN+rVV10": {"clean_slab_over_the_whole_zone": {"highest_filled": -5.9, "lowest_empty": -4.64}, "free_adsorbate": {"highest_filled": -5.13}, "with_the_adsorbate_on_the_mesh": {"highest_filled": -5.02, "lowest_empty": -3.73, "shares_of_those_on_the_adsorbate": [0.0, 0.01]}}, "HSE06": {"clean_slab_over_the_whole_zone": {"highest_filled": -6.7, "lowest_empty": -4.16}, "free_adsorbate": {"highest_filled": -5.62}, "with_the_adsorbate_on_the_mesh": {"highest_filled": -5.84, "lowest_empty": -3.27, "shares_of_those_on_the_adsorbate": [0.0, 0.01]}}}, "runs_below": "They are those on the slab with its adsorbate, and any that ran out of memory. The references' had like inputs, and are left out with their warnings. The first steps were stopped after six on purpose, which the DFT code can call a failure.", "run_times": ["relaxations with a learned potential, and not DFT (142 atoms): 39 s on one shared H100.", "search for poses with the learned potential PET-MAD-S 1.6.0 and D3 (142 atoms): 2,335 s on 16 vCPUs (AMD EPYC).", "r²SCAN+rVV10 first steps from several poses in the DFT code, 3 runs (142 atoms): 263 to 545 s each on 8 vCPUs (AMD EPYC).", "r²SCAN+rVV10 relaxation, 2 runs (142 atoms): 49 to 372 s each on 8 vCPUs (AMD EPYC).", "r²SCAN+rVV10 single point, 3 runs (142 atoms): 357 to 577 s each on 8 vCPUs (AMD EPYC).", "rev-vdW-DF2 and RPBE single points (142 atoms): 84 s on 8 vCPUs (AMD EPYC).", "HSE06 single point (142 atoms): 17 s on one H200.", "ωB97M-V single point (142 atoms): 23 s on one H200."]}